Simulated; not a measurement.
{"formula": "In2GeTe4", "space_group": "I-42m", "property": "band gap", "method": {"name": "HSE06, without phonons or spin–orbit coupling, but for the values that name the coupling", "program": "dft"}, "notes": ["HSE06's band edges were sought on its k-mesh, at points where the ground state's bands lie at or near their edges, and where its own levels pointed to a narrower gap. So a place that symmetry doesn't fix is usually taken from those bands, and is only rough.", "The change that spin–orbit coupling makes to the gap is from HSE06 made self-consistent with it.", "Coordinates of k are in the reciprocal axes of the conventional cell."], "caution": "The crystal's structure or ground state is in some doubt; see the notes after the results.", "structure": {"cell": {"a": 6.245, "c": 12.823}, "sites": [["In", "4d", 0, 0.5, 0.25], ["Ge", "2a", 0, 0, 0], ["Te", "8i", 0.2165, 0.2165, 0.3846]], "relaxed_in": "r²SCAN+rVV10", "starting_structure": "a calculated one from the Alexandria database"}, "values": {"band_gap_eV": 0.27, "gap_type": "indirect", "valence_top_at": "zone-boundary point k = (0.5, 0, 0.5)", "conduction_bottom_at": "Γ", "least_direct_gap_eV": 1.39, "least_direct_gap_at": "near k = (0.1, 0, 0)", "band_gap_with_spin_orbit_eV": 0.28, "least_direct_gap_with_spin_orbit_eV": 1.21}, "ground_state": {"method": "r²SCAN+rVV10", "program": "dft", "energy_above_hull_meV_per_atom": 114, "band_gap_eV": 0.0, "band_gap_with_spin_orbit_eV": 0.0, "magnetic_order": "none"}, "notes_on_the_results": {"notes": ["The remaining notes are on the crystal's structure and ground state.", "The ground state's bands, in r²SCAN+rVV10, touch or overlap only slightly, and that functional can close a real gap."], "on_the_method": {"known_error": "In our tests on 27 semiconductors to which it gave under 1 eV, HSE06 missed the measured gap by 0.2 eV on average."}}, "run_times": {"this_property": ["HSE06 single point with band energies, 2 runs (7 atoms): 15 s (16 k-points, bands at 2 k-points) and 48 s (75 k-points, bands at 7 k-points) on 16 vCPUs (AMD EPYC).", "HSE06+SOC single point with band energies (7 atoms, 16 k-points, bands at 2 k-points): 89 s on 16 vCPUs (AMD EPYC).", "Together these used 41 vCPU-minutes."]}}